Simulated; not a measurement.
{"formula": "AgGaTe2", "space_group": "R3m", "property": "Bader charges", "method": {"name": "r²SCAN+rVV10, with Bader's analysis of the density", "program": "our DFT code", "known_error": "In our tests on over 100 crystals, our DFT code's and VASP's mean charges of an element differed by 0.01 e in the median, and by about 0.3 e at most, in perchlorates, where our DFT code's match a calculation with all the electrons."}, "notes": ["Sites are numbered by element in the order of the structure's list, and are given only where an element's atoms differ by 0.05 e or more.", "A Bader charge is not an oxidation state: in a salt it's usually smaller, and in an alloy it also counts how the atoms share the space.", "Our own script averages the atoms' charges, and gives any maximum of the density on a bond between two like atoms of a non-metal or metalloid to those atoms.", "Electrons between the atoms, as in an electride, count as an atom's unless the density has a maximum there.", "The values leave out spin–orbit coupling.", "The remaining notes are on the crystal's structure and ground state.", "r²SCAN+rVV10 puts Cu's and Ag's filled d levels too high, so such a compound's gap is typically 0.6 to 1.1 eV too narrow, and can close."], "values": {"mean_charges_e": {"Ag": 0.1, "Ga": 0.66, "Te": -0.38}, "charges_of_unlike_sites_e": {"Te1": -0.32, "Te2": -0.43}, "mean_basin_volumes_Å3": {"Ag": 24.5, "Ga": 20.0, "Te": 39.3}}, "structure": {"cell": {"a": 4.451, "c": 21.499}, "sites": [["Ag", "3a", 0, 0, 0], ["Ga", "3a", 0, 0, 0.4881], ["Te", "3a", 0, 0, 0.3703], ["Te", "3a", 0, 0, 0.8701]], "relaxed_in": "r²SCAN+rVV10", "starting_structure": "a calculated one from the Alexandria database"}, "ground_state": {"method": "r²SCAN+rVV10", "program": "our DFT code", "energy_above_hull_meV_per_atom": 106, "magnetic_order": "none"}, "notes_on_the_results": {"notes": ["The remaining notes are on the crystal's structure and ground state.", "The crystal lies 106 meV per atom above another structure of this formula, a measured one (COD 1509354) in space group I-42d.", "Spin–orbit coupling takes the ground state's density of states at the Fermi level from 0.18 to 0.14 per eV per atom."]}, "run_times": {"this_property": ["Our DFT code, r²SCAN+rVV10 single point with Bader charges (4 atoms, 2,048 k-points): 42 s on 4 vCPUs (AMD EPYC)."]}}